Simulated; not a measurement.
{"formula": "Sr2(CN2)F2", "space_group": "P-3m1", "property": "Seebeck coefficient against doping and temperature", "of": {"carriers": "electrons"}, "method": {"name": "Boltzmann equation at a constant relaxation time, on HSE06's bands with spin–orbit coupling, as our own script fitted them to its levels and r²SCAN's", "program": "The DFT code and BoltzTraP2 26.3.1", "known_error": "In our only tests with gaps over 1 eV in r²SCAN, on three oxides and TiCoSb, whose gaps reach 2.2 eV, it fell short of all 14 measured coefficients, typically by a third. Our checks add no k-points between the lines that a note describes, so a value can occasionally be off by several times what they show, above all where many bands cross near an edge, as in a supercell."}, "notes": ["Each mass is that of one parabolic band with as many electrons and the same conductivity or Seebeck coefficient.", "The values without an axis are for grains of all orientations side by side.", "While one sign of carrier conducts, the coefficient depends on how the relaxation time changes with energy, and not on its length. The second set of values has scattering in proportion to the density of states, which in doped crystals missed measurements by more, nearly always falling short, and sometimes had the wrong sign.", "The highest power factor is sought among the dopings of 10¹⁷ to 10²¹ per cm³ that give the coefficient the carriers' own sign, and leave the Fermi level within 0.5 eV of the gap.", "Doping only moves the Fermi level in the static crystal's bands, which is crude at 10²¹ per cm³. Phonon drag and polarons are left out, and whether the crystal can be so doped or so heated isn't calculated.", "The remaining notes are on the crystal's structure and ground state.", "The gap in r²SCAN is typically 20 to 30% too narrow, by our tests."], "values": {"net_doping_per_cm3": [1e+18, 1e+19, 1e+20, 1e+21], "seebeck_coefficient_microvolt_per_K": {"300 K": [-433, -241, -85, -18], "600 K": [-525, -329, -149, -37], "900 K": [-579, -382, -194, -54]}, "seebeck_coefficient_with_scattering_by_density_of_states_microvolt_per_K": {"300 K": [-387, -198, -55, -16], "600 K": [-474, -279, -104, -30], "900 K": [-526, -329, -145, -43]}, "seebeck_coefficient_by_axis_microvolt_per_K": {"a": {"300 K": [-435, -242, -87, -20], "600 K": [-529, -333, -154, -41], "900 K": [-586, -388, -201, -59]}, "c": {"300 K": [-429, -236, -78, 6], "600 K": [-511, -314, -129, 9], "900 K": [-552, -354, -161, 6]}}, "conductivity_over_relaxation_time_1e18_per_ohm_m_s": {"300 K": [0.045, 0.45, 4.3, 33], "600 K": [0.043, 0.43, 4.2, 32], "900 K": [0.042, 0.41, 4.0, 32]}, "conductivity_over_relaxation_time_by_axis_1e18_per_ohm_m_s": {"a": {"300 K": [0.052, 0.52, 5.1, 45], "600 K": [0.051, 0.51, 5.0, 45], "900 K": [0.05, 0.5, 4.9, 44]}, "c": {"300 K": [0.032, 0.31, 2.9, 7.7], "600 K": [0.029, 0.29, 2.6, 7.6], "900 K": [0.025, 0.25, 2.3, 7.4]}}, "fermi_level_above_the_conduction_band_bottom_eV": {"300 K": [-0.07, 0.0, 0.12, 0.49], "600 K": [-0.19, -0.06, 0.1, 0.49], "900 K": [-0.33, -0.15, 0.06, 0.49]}, "conductivity_mass_in_electron_masses": {"300 K": [0.63, 0.63, 0.65, 0.87], "600 K": [0.65, 0.65, 0.67, 0.87], "900 K": [0.68, 0.68, 0.7, 0.88]}, "seebeck_mass_in_electron_masses": {"300 K": [0.63, 0.63, 0.64, 0.61], "600 K": [0.64, 0.64, 0.65, 0.62], "900 K": [0.65, 0.65, 0.65, 0.61]}, "highest_power_factor_over_relaxation_time_1e10_W_per_m_K2_s": {"300 K": 3.4, "600 K": 9.3, "900 K": 16}, "doping_at_that_power_factor_per_cm3": {"300 K": 4e+19, "600 K": 1e+20, "900 K": 2e+20}, "seebeck_coefficient_at_that_power_factor_microvolt_per_K": {"300 K": -133, "600 K": -133, "900 K": -142}, "gap_of_these_bands_eV": 4.99}, "structure": {"cell": {"a": 4.032, "c": 8.355}, "sites": [["Sr", "2d", "1/3", "2/3", 0.2963], ["C", "1a", 0, 0, 0], ["N", "2c", 0, 0, 0.1472], ["F", "2d", "1/3", "2/3", 0.5962]], "relaxed_in": "r²SCAN", "starting_structure": "a calculated one, made by putting other elements into a structure from the Materials Project or the Crystallography Open Database and relaxing it with the learned potential PET-OMat"}, "ground_state": {"method": "r²SCAN", "program": "dft", "energy_above_hull_meV_per_atom": 7, "magnetic_order": "none"}, "notes_on_the_results": {"notes": ["The bands are r²SCAN's, corrected by a fit to HSE06's own levels at 57 k-points. Near the edges the fit misses a point that is left out of it by about 1 meV, on average.", "The bands have a gap of 4.99 eV, against a gap of 4.11 eV in r²SCAN with spin–orbit coupling.", "Within 0.3 eV of their bottom, the conduction bands have minima at Γ (one valley).", "The sums count the calculated bands' states within 1.2 eV of the band edges, with BoltzTraP2's limit on the Fermi function's argument (fd._FD_XMAX) set to 60. For the second set, our script finds the mean squared velocity at each energy in bins of 0.005 meV, on up to eight randomly shifted k-meshes.", "BoltzTraP2 interpolated the bands from 266 k-points that symmetry leaves distinct, and misses further points near the edges by about 1 meV. The crystal's lattice planes lie up to 8.4 Å apart, so each k-point near a band edge was put on a line of 20 across the zone, at right angles to those planes. As a check, the sums were repeated with lines of half as many, and with a Fourier series that is smoother from one line to the next, each time with other random shifts. That changes the given tables of Seebeck coefficients and conductivities by 1% or less, with a coefficient's size taken as at least 86 μV/K and at most 500."]}, "run_times": {"this_property": ["r²SCAN+SOC single point with band energies, 2 runs (7 atoms, 108 k-points): 8 s (bands at 50 k-points) and 8 s (bands at 29 k-points) on 16 vCPUs (AMD EPYC).", "r²SCAN+SOC single point with band energies, 2 runs (7 atoms, 108 k-points): 8 s (bands at 12 k-points) and 8 s (bands at 10 k-points) on 4 vCPUs (AMD EPYC).", "Gaussian-process model of a hybrid's correction to the bands, 3 runs: 1 s each on 4 vCPUs (Intel Xeon), summing to 3 s.", "HSE06+SOC single point with band energies, 2 runs (7 atoms, 75 k-points, light settings): 50 s (bands at 20 k-points) and 58 s (bands at 25 k-points) on 16 vCPUs (AMD EPYC).", "r²SCAN+SOC single point with band energies (7 atoms, 108 k-points, bands at 203 k-points): 29 s on 16 vCPUs (Intel Xeon).", "BoltzTraP2, band interpolation and Boltzmann transport, 3 runs (7 atoms, 3 bands): from 17 s (136 irreducible k-points) to 21 s (266 irreducible k-points) on 4 vCPUs (Intel Xeon), summing to 58 s.", "BoltzTraP2, band interpolation and search for valleys (7 atoms, 3 bands, 69 irreducible k-points): 3 s on 4 vCPUs (Intel Xeon).", "Together these used 46 vCPU-minutes."]}}